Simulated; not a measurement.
{"formula": "Mn3TeS8", "space_group": "R-3m", "property": "surface energy and work function", "of": {"face": "(0 0 0 1)", "termination": "4 S, with Mn3Te at 1.36 Å beneath it as cut"}, "method": {"name": "r²SCAN+rVV10 on a slab", "program": "dft", "known_error": "In our r²SCAN tests on four faces of Fe and Ni, work functions were 0.25 to 1.0 eV too low, and Fe's mean surface energy matched measurement; other magnets' are untested."}, "notes": ["The slab was started in the crystal's magnetic order, and no other was tried at the face.", "The surface stress is rough: in our test on one face of a metal, it went from 0.8 to 1.9 N/m with the mesh and the thickness.", "Layers, chains or molecules can stay where the learned potential left them, with forces under the limit, so the outer atoms' moves are unsure.", "The moments are sizes, for each element's outermost atoms, however deep those lie. Each is within a sphere whose radius is about 0.4 of its atom's shortest bond, so a change in that bond at the face changes the value by that alone.", "The cut breaks no bond between nearest neighbours.", "The slab is bare and stoichiometric. A learned potential (PET-OMat) chose its cut and starting positions, from which r²SCAN+rVV10 relaxed it. A reconstruction may have been missed, and no other thickness was tried.", "The values leave out spin–orbit coupling.", "The remaining notes are on the crystal's structure and ground state.", "Without a U, r²SCAN+rVV10 can turn an insulating sulfide or selenide with moments into a metal, as r²SCAN did GaV₄S₈ in our tests, though most such metals had no gap in HSE06 either.", "r²SCAN+rVV10 can give a metal moments that are too large, or that the real one lacks, and can choose the wrong order."], "values": {"surface_energy_J_per_m2": 0.17, "cleavage_energy_meV_per_A2": 20.6, "work_function_eV": 5.55, "tensile_surface_stress_averaged_over_directions_N_per_m": 0.1, "outer_atoms_move_out_from_slab_middle_A": {"S": 0.01}, "moment_within_spheres_of_topmost_atoms_μB": {"Mn": 3.11}, "their_moment_within_spheres_in_the_crystal_μB": {"Mn": 3.12}}, "structure": {"cell": {"a": 6.928, "c": 17.266}, "sites": [["Mn", "9d", 0.5, 0, 0.5], ["Te", "3b", 0, 0, 0.5], ["S", "6c", 0, 0, 0.2423], ["S", "18h", 0.1536, 0.8464, 0.0872]], "relaxed_in": "r²SCAN+rVV10", "starting_structure": "a calculated one from the Alexandria database", "slab": {"atoms": 24, "thickness_A": 11.5, "surface_cell": {"a": 6.93, "b": 6.93, "gamma": 120.0}}}, "ground_state": {"method": "r²SCAN+rVV10", "program": "dft", "energy_above_hull_meV_per_atom": 59, "magnetic_order": "ferromagnetic"}, "notes_on_the_results": {"notes": ["The remaining notes are on the crystal's structure and ground state.", "The crystal's relaxation began in space group C2/m with 12 atoms in the primitive cell, and ended within 0.03 Å of the higher symmetry of space group R-3m."]}, "run_times": {"this_property": ["The learned potential PET-OMat, first guess at the structure, which DFT may not use (12 atoms): 12 s on 4 vCPUs (AMD EPYC).", "The learned potential PET-OMat, screening and relaxations of candidate slabs (at most 96 atoms, 12 faces): 3.5 min on 16 vCPUs (AMD EPYC).", "r²SCAN+rVV10 relaxation in a fixed cell (24 atoms, 36 k-points, spin-polarised, cell with vacuum, 4 steps): 62 s on 16 vCPUs (Intel Xeon).", "r²SCAN+rVV10 single point, 2 runs (spin-polarised): 63 s (24 atoms, 64 k-points, cell with vacuum) and 2.4 min (12 atoms, 768 k-points) on 16 vCPUs (Intel Xeon).", "Together these used 2.1 vCPU-hours."]}}